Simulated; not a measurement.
{"formula": "AcRuIrGe2", "space_group": "I-4m2", "property": "relaxed structure and formation energy", "method": {"name": "r²SCAN", "program": "dft", "known_error": "On alloys and other crystals with few anions or none in our tests, it missed measured formation enthalpies by 0.05 eV per atom and volumes by 1.5% on average."}, "notes": ["A learned potential took the relaxation's first steps, and DFT finished it. No distortion of lower symmetry was looked for, except any that an order of spins or orbitals brings, so the crystal may be unstable against one.", "The values with spin–orbit coupling rest on a further run, with no atom moved. All the others leave it out.", "The hull is built from a list of measured and predicted phases of these elements, in the same method. Most of those were relaxed by a learned potential and then loosely by DFT, which in a few left the potential's cell as it was.", "In our tests the cohesive energies of 22 transition metals missed by 0.4 eV per atom on average, and a compound carries its elements' errors in proportion.", "The states at the Fermi level are averaged over about 0.1 eV.", "The formation energy is relative to fcc Ac, hcp Ru, fcc Ir and diamond Ge.", "Our list of phases has no other structure of this formula, so none was compared.", "Actinium has no stable isotope, so this crystal is radioactive."], "structure": {"cell": {"a": 4.3, "c": 10.693}, "sites": [["Ac", "2a", 0, 0, 0], ["Ru", "2c", 0, 0.5, 0.25], ["Ir", "2d", 0, 0.5, 0.75], ["Ge", "4e", 0, 0, 0.3624]], "relaxed_in": "r²SCAN", "before_relaxation": {"source": "a calculated one from the Alexandria database", "space_group": "I-4m2", "cell": {"a": 4.325, "c": 10.688}, "sites": [["Ac", "2a", 0, 0, 0], ["Ru", "2c", 0, 0.5, 0.25], ["Ir", "2d", 0, 0.5, 0.75], ["Ge", "4e", 0, 0, 0.3648]]}}, "values": {"formation_energy_eV_per_atom": -0.777, "energy_above_hull_meV_per_atom": 0, "cohesive_energy_eV_per_atom": 5.72, "band_gap_eV": 0.0, "states_at_fermi_level_per_eV_per_atom": 0.44, "unenhanced_sommerfeld_coefficient_mJ_per_K2_per_mol_of_atoms": 1.03, "density_g_per_cm3": 11.18, "volume_Å3_per_atom": 19.77, "magnetic_order": "none", "formation_energy_with_spin_orbit_eV_per_atom": -0.772, "band_gap_with_spin_orbit_eV": 0.0, "states_at_fermi_level_with_spin_orbit_per_eV_per_atom": 0.44, "dimensions_of_bonding": 3, "is_polar": false, "nearest_neighbours_Å": {"Ir–Ge": 2.46, "Ru–Ge": 2.46, "Ac–Ge": 3.38}, "neighbours": {"Ac": "8 Ge at 3.38 Å, 4 Ru at 3.43 Å and 4 Ir at 3.43 Å [2 more Ge at 3.87 Å]", "Ru": "4 Ge at 2.46 Å, 4 Ir at 3.04 Å and 4 Ac at 3.43 Å", "Ir": "4 Ge at 2.46 Å, 4 Ru at 3.04 Å and 4 Ac at 3.43 Å", "Ge": "2 Ru at 2.46 Å, 2 Ir at 2.46 Å, 1 Ge at 2.94 Å and 4 Ac at 3.38 Å [1 more Ac at 3.87 Å]"}, "lowest_mixture_of_other_formulas": [{"formula": "AcRu2Ge2", "space_group": "I4/mmm", "share_of_atoms": 0.5, "formation_energy_eV_per_atom": -0.703, "structure_is_by_analogy": true}, {"formula": "AcIr2Ge2", "space_group": "P4/nmm", "share_of_atoms": 0.5, "formation_energy_eV_per_atom": -0.8, "structure_is_by_analogy": true}], "energy_above_that_mixture_meV_per_atom": -26}, "notes_on_the_results": {"notes": ["The relaxed crystal is itself among the listed phases, one built by analogy with a form of LaRuIrGe₂.", "No lower state came from starting with parallel or opposed spins."]}, "run_times": {"relaxation_and_ground_state": ["The learned potential PET-MAD, first guess at the structure, which DFT may not use (5 atoms): 13 s on 4 vCPUs (AMD EPYC).", "r²SCAN single point, 10 runs: from 17 s (5 atoms, 400 k-points, light settings) to 2.7 min (10 atoms, 200 k-points, spin-polarised, light settings) on 4 vCPUs (Intel Xeon), summing to 9.5 min.", "r²SCAN single point (10 atoms, 256 k-points, spin-polarised, light settings): 29 s on 16 vCPUs (AMD EPYC).", "r²SCAN relaxation (5 atoms, 400 k-points, 4 steps): 61 s on 4 vCPUs (Intel Xeon).", "r²SCAN single point with band energies (5 atoms, 512 k-points, bands at 199 k-points): 73 s on 4 vCPUs (Intel Xeon).", "r²SCAN single point with density of states (5 atoms, 243 k-points, 1,944-point k-mesh for the density of states): 46 s on 4 vCPUs (Intel Xeon).", "r²SCAN+SOC single point with density of states (5 atoms, 243 k-points, 1,944-point k-mesh for the density of states): 52 s on 16 vCPUs (Intel Xeon).", "Together these used 73 vCPU-minutes."]}}